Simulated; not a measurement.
{"formula": "Zr2Ni9Ga", "space_group": "P4/mmm", "property": "magnetic ground state among collinear orders", "method": {"name": "r²SCAN", "program": "dft", "known_error": "On metals of V to Ni other than oxides and halides in our tests, it told rightly whether a magnet has a net moment or is an antiferromagnet in 82 of 96, made strong magnets' net moments 14% too large on average, and gave moments to 13 of 22 that have no magnetic order. Its competing phases and elements may have used any of our builds. Put on one zero, their energies agreed within 0.13 meV per atom in nine of ten, but about one magnetic run in fifty ended in another state."}, "notes": ["The moments are spins alone, and a site's is that within a sphere whose radius is about 0.4 of its atom's shortest bond.", "A label such as Ni1 counts that element's sites, in the structure's order.", "Moments that are too large can reverse the polarisation's sign, as they do in iron.", "In our tests r²SCAN made most magnetic metals' net moments too large, a few by over half. A weak moment can be several times too large, and even a large one may not be real."], "caution": "Some of these results are doubtful; see the notes after them.", "values": {"magnetic_order": "ferromagnetic", "kind_of_order_is_decided_in_this_method": false, "net_moment_μB_per_formula_unit": 0.46, "magnetisation_T": 0.037, "site_moments_μB": {"Ni1": 0.25, "Ni4": 0.09}, "spin_polarisation_at_fermi_level_percent": -74, "list_of_orders": [{"order": "parallel spins", "energy_meV_per_magnetic_atom": 0}, {"order": "spins opposed in none of the Ni1–Ni1 pairs at 3.68 Å and all at 10.82 Å", "energy_meV_per_magnetic_atom": 0.4}, {"order": "spins opposed in half of the Ni1–Ni1 pairs at 3.68 Å and none at 10.82 Å", "energy_meV_per_magnetic_atom": 12.6}, {"order": "spins opposed in half of the Ni1–Ni1 pairs at 3.68 Å and all at 10.82 Å", "energy_meV_per_magnetic_atom": 12.8}]}, "structure": {"cell": {"a": 3.681, "c": 10.821}, "sites": [["Zr", "2g", 0, 0, 0.3255], ["Ni", "1c", 0.5, 0.5, 0], ["Ni", "2e", 0, 0.5, 0.5], ["Ni", "2h", 0.5, 0.5, 0.3267], ["Ni", "4i", 0, 0.5, 0.1537], ["Ga", "1a", 0, 0, 0]], "relaxed_in": "r²SCAN", "starting_structure": "a calculated one from the Alexandria database"}, "ground_state": {"method": "r²SCAN", "program": "dft", "energy_above_hull_meV_per_atom": 15}, "notes_on_the_results": {"notes": ["By their coarse meshes of k-points, the list's energies can be several meV off.", "The polarisation is averaged over about 0.1 eV, and is negative since it favours the minority spin.", "The magnetic order is undecided, since the lowest states are too close to rank with confidence. One of them has opposed spins and no net moment, and the values are for another. DFT often gives a metal weak moments that the real one lacks, so this one's may not be real.", "This is the lowest state found from eight collinear starts. The list's distances and energies, per magnetic atom, are from rougher runs with fewer k-points, on the structure relaxed from parallel spins. With the full k-points, and relaxed only where that promised a gain, the best other state lies 0.4 meV per magnetic atom higher. The list leaves out the state without moments, which lies at +21. The atoms that count as magnetic here are 1/9 of the Ni."]}}